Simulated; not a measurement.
{"material": "amorphous SiO₂/largely crystalline HfO₂ with an oxide layer of 75% La and 25% Sm", "family": "dipole layers between amorphous silica and largely crystalline hafnia", "design": {"dopant": "La", "codopant": "Sm", "share": 25}, "added_cations_1e14_per_cm2": {"La": 5.44, "Sm": 1.81}, "method": "Learned potentials made this structure. NEP89 quenched the two films, and PET-MAD relaxed them, and then, with every mass set to 25 u, melted the middle of the stack at 5000 K, held it at 3200 K for 4.5 ps, cooled it to 1400 K in 9 ps and then to 100 K, and relaxed it. r²SCAN in our DFT code at 500 eV (PAW, Γ point, dipole correction) then relaxed it for up to 12 steps, towards 0.12 eV/Å. Atoms tagged 0 stayed where the potentials put them, and those tagged 2 moved as one body. The undoped stacks' and crystalline oxides' values were calculated beforehand in our DFT code, with the same PAW files. A threshold shift is the vacuum step of a blank, which is the same stack with a layer of HfO₂, less this stack's. The learned potential is poor for open 4f shells, so it melted Y in place of Sm, and only the DFT relaxation tells the two apart. There Sm is trivalent, with its 4f electrons held in the core, so their levels are left out of the gap.", "check_against_measurements": "This method missed its check: for six elements, differences between mean shifts were 0.32 V off, where 0.25 was allowed and predicting no change gives 0.44. That supports a large change's direction, and not its size. The other quantities are unchecked. No measured shift was compared for Sm.", "limits": "There is no silicon channel, gate metal or fixed charge, and the layer was put at the interface by hand. The potentials have no explicit long-range electrostatics. PET-MAD's energies favour large dipoles more than r²SCAN's do, so it probably exaggerates differences between layers. The slab's free faces can set its gap. The melt's height is fixed by an assumed volume for each oxide, which the added thickness mostly repeats.", "note": "This is one small glass. Its step scatters from glass to glass by 0.6 to 1.2 V, depending on the layer, so only the mean of many is a prediction. A state's shares are as our DFT code divides it among the atoms, and another division would give other shares.", "caution": "Some of these results are doubtful; see the notes after them.", "zero_of_the_shifts": "The blank only adds HfO₂ to HfO₂, which should shift nothing, yet its vacuum step lies 0.26 ± 0.05 V from that of the stack with no layer, for an unknown cause. So the zero of these shifts is unsure by about that much, and those from the blank were mostly more negative than the measured ones.", "threshold_shift_of_all_cells_V": {"mean": -0.629, "standard_error": 0.072, "cells": 127, "mean_from_the_stack_with_no_layer": -0.373}, "r2SCAN": {"vacuum_step_hafnia_less_silica_eV": -0.023, "slab_gap_eV": 4.105, "highest_filled_state_shares": {"Si": 0.0, "O": 0.95, "Hf": 0.04, "La": 0.0, "Sm": 0.0}, "lowest_empty_state_shares": {"Si": 0.13, "O": 0.6, "Hf": 0.03, "La": 0.21, "Sm": 0.03}, "threshold_shift_V": -1.999, "largest_force_left_eV_per_angstrom": 0.112, "dopants": {"La": {"effective_coordination_number": 5.33, "oxygen_bond_angstrom": 2.416, "share_of_its_oxygens_on_Si": 0.52, "share_of_its_oxygens_on_Hf": 0.56}, "Sm": {"effective_coordination_number": 5.81, "oxygen_bond_angstrom": 2.363, "share_of_its_oxygens_on_Si": 0.18, "share_of_its_oxygens_on_Hf": 0.82}}, "Si_O_Si_bridges": 40, "oxygens_on_one_Si": 16, "O_O_bonds": 0}, "structure_from_the_learned_potentials": {"cell_angstrom": [10.5, 10.5, 29.0], "elements": "Si O O Si O O Si O O O O O O O O O O O Si Si O Si O O O O Si Si O O Si O O Si Si O Si O Si Si O O O O Si Si O O O O O O O Si Si O O O Si Si Si O O Si O O O Si O O O Si O Hf Hf O Hf O O O Hf O O Hf O O O O O O Hf Hf Hf O O O O Hf O Hf Hf O O Hf Hf O O Hf O Hf Hf O Hf O Hf O Hf O O O O O Hf O O Hf O O O Hf O O O O O O O O O O O Hf O Hf O La O Sm Sm O La La La O O O O La O O La O O O", "tags": "11011001011100100110111101100100010001010000011110010010001101101000101011122212211221222112121122221112122112222112111122112212112121122122111211111111111111111111", "positions_angstrom": [[4.978, 10.492, 11.126], [3.305, 6.681, 9.605], [6.627, 9.704, 5.23], [10.214, 0.068, 13.079], [9.415, 5.382, 11.725], [6.718, 4.893, 7.424], [4.509, 2.993, 8.137], [5.84, 3.02, 9.077], [7.6, 8.615, 7.522], [0.178, 8.988, 12.961], [6.237, 3.246, 12.962], [9.075, 2.864, 13.389], [5.556, 5.339, 5.087], [1.045, 4.351, 5.748], [4.178, 9.932, 9.77], [8.348, 3.036, 8.087], [1.243, 9.675, 5.361], [7.497, 4.675, 10.046], [8.356, 5.962, 10.693], [0.204, 8.68, 6.138], [5.621, 9.208, 11.937], [9.086, 1.941, 14.745], [2.042, 7.261, 11.876], [8.712, 6.905, 9.426], [4.457, 6.346, 7.206], [4.568, 4.402, 15.193], [3.245, 6.424, 11.214], [7.862, 9.688, 6.307], [9.864, 2.401, 6.05], [10.084, 2.865, 10.449], [4.021, 10.445, 8.247], [7.293, 3.114, 5.639], [2.915, 6.08, 5.114], [0.811, 2.306, 9.538], [3.371, 5.82, 8.269], [4.822, 3.277, 6.558], [7.117, 3.914, 8.668], [9.591, 0.336, 14.608], [1.555, 5.878, 6.003], [6.029, 7.794, 11.269], [3.652, 4.265, 8.687], [3.831, 10.454, 5.126], [1.917, 5.953, 7.584], [3.85, 1.557, 8.336], [6.113, 4.17, 6.085], [1.53, 8.791, 12.024], [6.523, 8.222, 9.776], [2.08, 2.566, 10.507], [4.005, 0.933, 12.022], [1.891, 1.73, 5.979], [5.171, 9.845, 7.265], [2.65, 9.535, 12.892], [8.015, 0.734, 6.796], [0.844, 2.901, 6.484], [2.967, 4.085, 14.956], [9.223, 9.119, 5.629], [2.683, 10.059, 7.411], [0.941, 3.118, 8.097], [0.144, 9.695, 9.218], [7.984, 8.341, 9.059], [2.395, 0.167, 5.924], [2.961, 4.912, 11.623], [6.111, 1.024, 10.676], [8.362, 2.306, 6.616], [1.066, 9.185, 10.471], [4.749, 7.971, 5.208], [0.517, 7.113, 5.746], [4.431, 6.442, 5.592], [9.036, 9.479, 9.548], [0.293, 8.938, 7.745], [0.458, 0.77, 9.056], [5.069, 9.499, 5.666], [8.999, 0.274, 12.076], [3.6, 3.845, 18.4], [10.475, 8.909, 18.797], [3.609, 9.004, 22.094], [4.727, 7.255, 22.382], [6.092, 0.252, 23.855], [2.454, 3.676, 16.498], [3.608, 5.509, 22.094], [4.724, 0.254, 22.38], [7.478, 7.066, 20.085], [10.483, 8.117, 16.956], [7.39, 8.998, 23.483], [3.609, 2.006, 22.092], [0.084, 5.16, 17.84], [8.86, 5.501, 22.094], [6.136, 1.998, 21.896], [8.534, 0.248, 23.905], [4.671, 1.262, 14.723], [1.016, 1.929, 17.042], [2.142, 9.002, 23.487], [0.578, 5.429, 19.768], [3.285, 3.756, 23.906], [1.954, 5.238, 14.473], [7.334, 3.41, 19.793], [8.534, 3.747, 23.904], [4.724, 3.757, 22.38], [8.539, 7.25, 23.911], [7.387, 1.998, 23.481], [6.525, 5.359, 19.722], [2.477, 5.588, 19.156], [4.669, 3.682, 20.242], [2.139, 2.005, 23.482], [6.646, 8.725, 19.647], [0.843, 3.755, 23.856], [8.861, 8.998, 22.094], [2.877, 0.808, 13.898], [4.897, 7.325, 20.293], [9.978, 7.25, 22.386], [9.974, 3.75, 22.381], [0.89, 8.993, 21.903], [7.389, 5.499, 23.483], [1.94, 0.947, 15.64], [3.648, 7.375, 18.672], [3.291, 7.257, 23.913], [8.932, 1.992, 19.744], [7.345, 0.696, 19.533], [4.995, 2.51, 17.914], [4.608, 0.359, 20.225], [6.138, 8.996, 21.899], [6.097, 7.25, 23.856], [5.926, 2.74, 14.853], [2.112, 2.486, 18.772], [6.093, 3.753, 23.854], [2.139, 5.505, 23.486], [2.143, 8.647, 19.066], [0.886, 1.998, 21.898], [10.143, 2.764, 15.663], [5.781, 1.942, 19.674], [6.137, 5.5, 21.898], [7.185, 4.337, 15.629], [0.887, 5.499, 21.9], [10.068, 3.743, 20.312], [10.328, 7.238, 20.077], [3.285, 0.256, 23.905], [8.858, 1.997, 22.09], [4.984, 5.444, 18.36], [0.848, 7.249, 23.861], [0.843, 0.254, 23.856], [10.073, 0.306, 20.271], [8.909, 4.367, 16.95], [5.572, 8.236, 18.01], [9.975, 0.249, 22.381], [9.639, 5.574, 15.452], [4.35, 3.093, 11.439], [7.607, 1.698, 15.348], [1.181, 6.292, 16.261], [5.724, 6.14, 16.435], [0.736, 0.225, 18.045], [8.041, 2.065, 11.348], [2.158, 0.506, 20.026], [8.413, 8.883, 16.163], [0.924, 1.152, 12.937], [3.36, 6.821, 16.757], [7.165, 7.291, 15.209], [2.856, 2.968, 13.715], [0.831, 3.69, 12.374], [7.588, 5.479, 17.933], [7.325, 6.839, 11.718], [8.084, 5.514, 13.849], [8.424, 9.024, 18.425], [4.801, 6.791, 11.596], [9.486, 2.558, 17.959]]}, "structure_after_r2SCAN": {"cell_angstrom": [10.5, 10.5, 29.0], "elements": "Si O O Si O O Si O O O O O O O O O O O Si Si O Si O O O O Si Si O O Si O O Si Si O Si O Si Si O O O O Si Si O O O O O O O Si Si O O O Si Si Si O O Si O O O Si O O O Si O Hf Hf O Hf O O O Hf O O Hf O O O O O O Hf Hf Hf O O O O Hf O Hf Hf O O Hf Hf O O Hf O Hf Hf O Hf O Hf O Hf O O O O O Hf O O Hf O O O Hf O O O O O O O O O O O Hf O Hf O La O Sm Sm O La La La O O O O La O O La O O O", "tags": "11011001011100100110111101100100010001010000011110010010001101101000101011122212211221222112121122221112122112222112111122112212112121122122111211111111111111111111", "positions_angstrom": [[4.892, 10.393, 11.094], [3.329, 6.662, 9.609], [6.627, 9.704, 5.23], [10.086, -0.117, 12.963], [9.394, 5.342, 11.724], [6.718, 4.893, 7.424], [4.509, 2.993, 8.137], [5.847, 3.008, 9.062], [7.6, 8.615, 7.522], [0.054, 8.812, 12.826], [6.118, 3.055, 12.919], [8.947, 2.672, 13.302], [5.556, 5.339, 5.087], [1.045, 4.351, 5.748], [4.125, 9.833, 9.73], [8.348, 3.036, 8.087], [1.243, 9.675, 5.361], [7.48, 4.663, 10.047], [8.35, 5.939, 10.692], [0.204, 8.68, 6.138], [5.592, 9.154, 11.919], [8.947, 1.724, 14.639], [1.933, 7.119, 11.776], [8.707, 6.881, 9.422], [4.457, 6.346, 7.206], [4.384, 4.166, 15.077], [3.216, 6.337, 11.206], [7.862, 9.688, 6.307], [9.864, 2.401, 6.05], [9.989, 2.811, 10.394], [4.021, 10.445, 8.247], [7.293, 3.114, 5.639], [2.915, 6.08, 5.114], [0.741, 2.277, 9.515], [3.371, 5.82, 8.269], [4.822, 3.277, 6.558], [7.117, 3.914, 8.668], [9.442, 0.127, 14.482], [1.555, 5.878, 6.003], [5.992, 7.738, 11.253], [3.652, 4.265, 8.687], [3.831, 10.454, 5.126], [1.917, 5.953, 7.584], [3.85, 1.557, 8.336], [6.113, 4.17, 6.085], [1.445, 8.648, 11.962], [6.493, 8.171, 9.758], [1.993, 2.508, 10.499], [3.859, 0.764, 11.968], [1.891, 1.73, 5.979], [5.171, 9.845, 7.265], [2.564, 9.307, 12.894], [8.015, 0.734, 6.796], [0.844, 2.901, 6.484], [2.791, 3.849, 14.872], [9.223, 9.119, 5.629], [2.683, 10.059, 7.411], [0.941, 3.118, 8.097], [0.115, 9.675, 9.206], [7.961, 8.308, 9.057], [2.395, 0.167, 5.924], [2.96, 4.823, 11.604], [5.97, 0.968, 10.613], [8.362, 2.306, 6.616], [1.051, 9.139, 10.421], [4.749, 7.971, 5.208], [0.517, 7.113, 5.746], [4.431, 6.442, 5.592], [9.01, 9.452, 9.526], [0.293, 8.938, 7.745], [0.412, 0.749, 9.011], [5.069, 9.499, 5.666], [8.861, 0.119, 11.973], [3.404, 3.525, 18.268], [10.168, 8.591, 18.724], [3.361, 8.622, 21.96], [4.479, 6.874, 22.249], [5.844, -0.129, 23.721], [2.27, 3.429, 16.388], [3.36, 5.128, 21.96], [4.476, -0.127, 22.246], [7.213, 6.711, 19.99], [10.161, 7.906, 16.836], [7.142, 8.616, 23.35], [3.361, 1.625, 21.958], [-0.169, 4.842, 17.737], [8.612, 5.12, 21.961], [5.888, 1.617, 21.763], [8.286, -0.133, 23.772], [4.559, 1.001, 14.66], [0.814, 1.61, 16.962], [1.894, 8.621, 23.354], [0.345, 5.076, 19.654], [3.037, 3.375, 23.773], [1.763, 4.97, 14.334], [7.088, 3.034, 19.714], [8.286, 3.365, 23.77], [4.476, 3.376, 22.246], [8.291, 6.869, 23.778], [7.139, 1.616, 23.347], [6.3, 4.991, 19.612], [2.223, 5.27, 18.994], [4.406, 3.302, 20.109], [1.891, 1.623, 23.349], [6.387, 8.371, 19.556], [0.595, 3.373, 23.722], [8.613, 8.616, 21.96], [2.753, 0.593, 13.857], [4.63, 6.995, 20.174], [9.73, 6.868, 22.252], [9.726, 3.368, 22.247], [0.642, 8.612, 21.769], [7.141, 5.118, 23.35], [1.806, 0.672, 15.576], [3.397, 7.047, 18.569], [3.043, 6.875, 23.78], [8.689, 1.643, 19.613], [7.1, 0.36, 19.385], [4.829, 2.225, 17.746], [4.369, -0.009, 20.074], [5.89, 8.615, 21.765], [5.849, 6.869, 23.723], [5.767, 2.522, 14.8], [1.932, 2.137, 18.644], [5.845, 3.372, 23.721], [1.891, 5.124, 23.352], [1.873, 8.31, 18.934], [0.638, 1.617, 21.765], [10.012, 2.505, 15.566], [5.539, 1.584, 19.528], [5.889, 5.118, 21.764], [6.989, 4.097, 15.534], [0.639, 5.117, 21.767], [9.839, 3.376, 20.172], [10.074, 6.872, 19.942], [3.037, -0.126, 23.771], [8.611, 1.616, 21.957], [4.743, 5.13, 18.276], [0.6, 6.868, 23.728], [0.595, -0.127, 23.722], [9.814, -0.086, 20.125], [8.693, 4.049, 16.84], [5.34, 7.904, 17.902], [9.727, -0.133, 22.247], [9.444, 5.223, 15.315], [4.238, 2.938, 11.414], [7.469, 1.474, 15.249], [0.947, 6.085, 16.176], [5.507, 5.975, 16.332], [0.466, -0.081, 17.91], [7.945, 1.944, 11.267], [1.926, 0.136, 19.901], [8.134, 8.808, 16.07], [0.809, 0.942, 12.838], [3.18, 6.572, 16.63], [7.066, 7.13, 15.079], [2.711, 2.731, 13.636], [0.724, 3.593, 12.377], [7.374, 5.108, 17.871], [7.291, 6.795, 11.69], [7.887, 5.301, 13.774], [8.144, 8.699, 18.364], [4.754, 6.758, 11.622], [9.206, 2.22, 17.819]]}, "notes_on_the_results": {"known_limit": "Where our DFT code holds a lanthanide's 4f shell in the core, it uses pslibrary's PAW files with an added f projector. That projector was set by agreement with VASP, so a repeat in VASP isn't wholly independent. "}, "run_times": ["melt and quench of 2 cells with the learned potential PET-MAD, 64 runs (164 atoms): 2,258 to 6,462 s each on 4 vCPUs (AMD EPYC, Intel Xeon).", "r²SCAN relaxation in our DFT code, 128 runs (164 atoms): 135 to 974 s each on 16 vCPUs (AMD EPYC, Intel Xeon).", "HSE06 single point in our DFT code, 4 runs (164 atoms): 419 to 680 s each on 16 vCPUs (AMD EPYC, Intel Xeon)."]}